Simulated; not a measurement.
{"formula": "CaPtH6", "space_group": "R-3m", "property": "orbital make-up of the electronic states", "method": {"name": "r²SCAN, with Löwdin's projections of the states", "program": "our DFT code", "known_error": "In our tests on 61 crystals, our DFT code and VASP agreed within 0.05 eV on a centre and 1 point on a share nine times in ten, but another choice of orbitals often changes a share by 10 to 60% of itself, and typically moves a centre by 0.1 eV, or by 0.3 for an early metal's d and 0.7 for a metal's p."}, "notes": ["Our DFT code projects the states on free atoms' orbitals, made orthogonal by Löwdin's method, and our own script averages over energy, so counts and shares are approximate.", "A shell's centre is the mean energy of the middle 80% of its filled states, over all its element's atoms, and its marks are the means around their 10% and 90% points. Its count includes its share of the bonds, so a formally empty shell has one too.", "Energies are from the valence-band top, and states are counted down to −12 eV. A shell may have gaps between its marks, so its centre is a mean and needn't be a level. Weight in a distant band can pull a mark far out, and the centre too.", "The shares of the highest filled and the lowest empty state are means over any states that are degenerate with them. Those within 0.3 eV can differ, since a flatter band nearby can outweigh that state.", "The rest of the states lies in shells that aren't named, such as most elements' outer s, or in no orbital, as between the atoms. Most metals' empty p shells aren't projected on, so their neighbours' counts and shares take in part of that weight.", "The empty d shell of Ca is projected on for the shares, and not for the counts.", "The d shell of Ca is wide enough to take in part of the neighbours' states, so its weight in the filled states can be too high.", "These states are calculated without spin–orbit coupling, which would split Pt 5d.", "The remaining notes are on the crystal's structure and ground state.", "The gap in r²SCAN is typically 20 to 30% too narrow, by our tests.", "With spin–orbit coupling a gap in r²SCAN is usually too narrow, so it needn't be nearer the real one than the gap without."], "caution": "The crystal's structure or ground state is in some doubt; see the notes after the results.", "structure": {"cell": {"a": 4.621, "c": 12.071}, "sites": [["Ca", "3a", 0, 0, 0], ["Pt", "3b", 0, 0, 0.5], ["H", "18h", 0.1652, 0.8348, 0.2424]], "relaxed_in": "r²SCAN", "starting_structure": "a calculated one, made by putting other elements into a structure from the Materials Project or the Crystallography Open Database and relaxing it with the learned potential PET-OMat"}, "values": {"filled_shells": {"Pt 5d": {"electrons_per_atom": 8.8, "centre_eV": -3.51, "lower_mark_eV": -6.1, "upper_mark_eV": -2.3}, "H 1s": {"electrons_per_atom": 1.3, "centre_eV": -3.29, "lower_mark_eV": -6.7, "upper_mark_eV": -1.1}}, "shares_within_0.3_eV_of_the_valence_band_top_percent": {"H 1s": 91, "Ca 3d": 3, "Pt 5d": 1, "the rest": 4}, "shares_within_0.3_eV_of_the_conduction_band_bottom_percent": {"Ca 3d": 42, "Pt 5d": 28, "H 1s": 27, "the rest": 4}, "shares_of_the_highest_filled_state_percent": {"H 1s": 95, "the rest": 5}, "shares_of_the_lowest_empty_state_percent": {"Ca 3d": 43, "Pt 5d": 30, "H 1s": 24, "the rest": 3}}, "ground_state": {"method": "r²SCAN", "program": "our DFT code", "energy_above_hull_meV_per_atom": 18, "magnetic_order": "none"}, "notes_on_the_results": {"notes": ["The remaining notes are on the crystal's structure and ground state.", "The crystal lies 18 meV per atom above another structure of this formula, one from our own calculations in space group F-43m."]}, "run_times": {"this_property": ["Our DFT code, r²SCAN single point with density of states, 2 runs (8 atoms, 7×7×7 k-mesh, 15×15×15 k-mesh for the density of states): 5 to 6 s each on 16 vCPUs.", "Of these, the runs added for the analysis of the shells (methods run: r²SCAN) used 80 vCPU-seconds.", "Of these, the runs added for the analysis of the band edges (methods run: r²SCAN) used 96 vCPU-seconds.", "A calculation may also rest on runs that weren't added for it."]}}